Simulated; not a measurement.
{"material": "amorphous Si₆₄N₂₁H₈O₇ at 2.140 g/cm³", "family": "covalent amorphous films", "design": {"base": "Si", "second": "N", "second_percent": 21, "third": "H", "third_percent": 8, "fourth": "O", "fourth_percent": 7, "packing": 85}, "nominal_atomic_percent": {"H": 8.0, "N": 21.0, "O": 7.0, "Si": 64.0}, "method": "One cell of this glass, which learned potentials quenched from the melt and DFT then relaxed. One cell's values scatter about the glass's. Springs hindered gas molecules from forming while it was hot, and where there is Si they also hinder any O from bonding to C or H. The density is an input. So fast a quench leaves far more dangling bonds than a real film has, and the composition may really crystallise or unmix. VASP then calculated the cells in r²SCAN+rVV10 at one k-point, without spin. A learned potential proposes how the ions follow a strain or a field, and directions in which it slides are pinned. That can leave one cell's modulus a fifth too high. The moduli are Voigt's averages, an upper bound. Neighbours are counted within 0.4 Å of the sum of their covalent radii but not across four-membered rings, and their means are over the atoms other than hydrogen. The mean bond length averages each kind of bond's median, and leaves out bonds to hydrogen. The formation energy is from the elements' crystals and molecules, with no correction. The electrons' responses are plain r²SCAN's. The spectrum is of independent electrons on a finer mesh, with the empty bands raised by HSE06's shift. The index is at 633 nm, from ε∞ in a finite field, with that spectrum's dispersion.", "check_against_measurements": {"summary": "Against measurements on deposited films, at their measured densities, this method's mean error, and its root-mean-square error in a change, were: Young's modulus 15% high and 31% (9 cases, and 4 with no value); index 31% high and 76% (10 cases, and 7 with no value); dielectric constant κ 4% low and 23% (13 cases, and 1 with no value). Over amorphous materials of all sorts, they were 1% high and 2% for 50 bond lengths, and 1% high and 13% for 53 coordination numbers. The index did no better than predicting no change. No formation energy or thermal conductivity was compared.", "properties": {"Young's modulus": {"bar": "missed, with an error in a change of 31%, against a bar of 22% and 143% for predicting no change", "least_change_taken_as_resolved": "37%"}, "dielectric constant κ": {"bar": "missed, with an error in a change of 23%, against a bar of 15% and 40% for predicting no change", "least_change_taken_as_resolved": "27%"}, "mean bond length": {"bar": "missed, with an error in a change of 2.7% among films, against a bar of 2% and 22% for predicting no change", "least_change_taken_as_resolved": "4%"}, "mean coordination number": {"bar": "missed, with an error in a change of 13% (15% among films), against a bar of 10% and 69% for predicting no change", "least_change_taken_as_resolved": "17%"}}, "failed": {"refractive index": "an error in a change of 76%, against a bar of 3.5% and 18% for predicting no change"}}, "atoms_in_the_cell": {"H": 9, "N": 23, "O": 8, "Si": 70}, "density_g_per_cm3": 2.14, "youngs_modulus_gpa": 106.194, "mean_coordination": 3.554, "mean_bond_length_angstrom": 2.082, "formation_energy_ev_per_atom": -0.496, "pressure_gpa": -2.458, "static_dielectric_constant": 14.348, "refractive_index": 2.93, "bulk_modulus_gpa": 60.784, "shear_modulus_gpa": 43.925, "electronic_dielectric_constant": 9.065, "hse06_gap_between_levels_at_gamma_ev": 0.471, "failures": [], "structure_from_the_learned_potential": {"cubic_cell_side_angstrom": 12.346, "positions_angstrom": {"H": [[10.251, 2.029, 7.056], [7.695, 6.04, 0.016], [11.039, 0.575, 12.184], [8.928, 0.04, 6.866], [10.561, 5.592, 7.448], [8.485, 1.243, 9.765], [8.047, 12.083, 12.265], [8.351, 7.731, 1.38], [6.03, 7.77, 3.89]], "N": [[5.825, 5.113, 1.621], [4.376, 1.086, 5.817], [7.58, 1.677, 9.928], [10.907, 10.253, 5.913], [5.126, 7.919, 1.43], [7.319, 5.415, 4.192], [7.339, 3.031, 2.697], [9.95, 2.494, 1.218], [3.925, 6.12, 3.407], [8.401, 0.682, 0.009], [7.853, 7.534, 2.242], [6.361, 11.633, 5.198], [10.055, 1.052, 4.686], [8.885, 10.721, 4.145], [9.235, 5.005, 2.118], [2.902, 3.537, 2.372], [10.243, 12.143, 2.111], [6.428, 10.078, 2.777], [3.233, 5.764, 0.719], [7.594, 3.452, 0.015], [7.727, 0.268, 3.079], [5.993, 0.112, 8.036], [4.987, 3.719, 4.219]], "O": [[0.827, 0.995, 9.626], [12.045, 8.714, 7.829], [8.222, 9.482, 6.423], [7.37, 10.121, 8.92], [9.814, 9.654, 8.421], [2.015, 11.375, 8.4], [7.977, 7.606, 8.242], [11.77, 11.392, 8.292]], "Si": [[3.671, 7.344, 4.675], [1.442, 7.095, 5.39], [0.792, 3.457, 11.793], [2.825, 10.098, 11.204], [1.996, 10.945, 5.157], [6.69, 4.963, 12.325], [11.506, 8.564, 12.162], [5.509, 2.195, 5.034], [8.323, 9.186, 8.017], [5.19, 0.797, 12.105], [7.307, 1.833, 11.657], [0.406, 10.278, 0.912], [6.409, 8.361, 2.591], [3.257, 4.147, 8.229], [0.729, 0.035, 8.318], [4.369, 9.38, 0.693], [4.927, 3.172, 9.42], [5.353, 12.008, 6.413], [12.131, 7.034, 1.692], [8.526, 6.243, 3.181], [11.157, 10.042, 7.607], [0.431, 1.431, 2.58], [9.407, 9.595, 5.287], [9.223, 1.344, 6.216], [6.519, 1.709, 8.543], [1.215, 3.661, 7.307], [10.053, 7.389, 4.622], [10.121, 5.515, 6.024], [12.108, 10.339, 4.59], [6.61, 1.516, 3.123], [1.899, 6.924, 0.703], [5.81, 5.321, 9.84], [11.008, 5.043, 2.363], [3.922, 6.364, 8.703], [4.918, 7.496, 6.835], [4.542, 6.293, 1.755], [2.434, 10.142, 7.353], [1.62, 1.379, 11.046], [5.931, 10.913, 8.894], [8.563, 3.487, 1.526], [6.906, 6.423, 7.742], [4.617, 0.657, 2.024], [2.161, 9.002, 1.828], [4.81, 10.727, 2.504], [2.709, 1.819, 2.86], [7.812, 5.01, 5.903], [4.667, 9.837, 7.275], [1.417, 4.77, 5.254], [11.854, 11.619, 2.546], [9.336, 12.295, 3.542], [11.601, 3.1, 1.254], [9.916, 0.83, 0.766], [3.755, 2.437, 11.318], [12.224, 8.037, 3.866], [1.201, 8.13, 7.51], [2.767, 0.933, 5.152], [1.908, 11.809, 0.055], [4.999, 10.956, 11.082], [7.311, 2.71, 6.478], [7.213, 11.134, 3.904], [1.723, 6.804, 9.338], [1.335, 8.14, 11.165], [3.289, 9.53, 3.819], [11.542, 4.282, 4.568], [11.613, 1.899, 4.633], [2.826, 4.039, 0.674], [6.316, 4.365, 3.193], [0.853, 1.514, 6.458], [3.438, 4.455, 3.783], [1.234, 4.518, 9.563]]}}, "structure_relaxed_by_dft": {"cubic_cell_side_angstrom": 12.346, "positions_angstrom": {"H": [[10.215, 1.977, 7.117], [7.724, 6.025, 0.048], [11.038, 0.569, 12.155], [8.871, 0.005, 6.875], [10.59, 5.568, 7.464], [8.488, 1.253, 9.76], [8.002, 12.061, 12.345], [8.426, 7.791, 1.451], [6.033, 7.734, 3.913]], "N": [[5.833, 5.121, 1.638], [4.369, 1.073, 5.796], [7.564, 1.646, 9.934], [10.901, 10.264, 5.918], [5.179, 7.922, 1.428], [7.345, 5.395, 4.2], [7.33, 3.026, 2.696], [9.941, 2.483, 1.201], [3.917, 6.138, 3.405], [8.384, 0.656, 0.039], [7.893, 7.539, 2.28], [6.369, 11.665, 5.187], [10.055, 1.036, 4.71], [8.893, 10.705, 4.144], [9.25, 4.986, 2.128], [2.917, 3.544, 2.367], [10.252, 12.149, 2.112], [6.434, 10.063, 2.81], [3.234, 5.787, 0.727], [7.575, 3.43, 0.017], [7.738, 0.268, 3.085], [5.956, 0.088, 8.049], [4.978, 3.718, 4.228]], "O": [[0.868, 0.977, 9.625], [12.037, 8.723, 7.836], [8.217, 9.473, 6.43], [7.362, 10.108, 8.931], [9.813, 9.684, 8.426], [2.041, 11.365, 8.39], [8.008, 7.602, 8.25], [11.794, 11.408, 8.282]], "Si": [[3.657, 7.386, 4.654], [1.427, 7.106, 5.383], [0.746, 3.5, 11.779], [2.87, 10.062, 11.125], [1.966, 10.963, 5.141], [6.698, 4.962, 12.34], [11.454, 8.483, 12.186], [5.513, 2.193, 5.043], [8.33, 9.189, 8.026], [5.183, 0.78, 12.102], [7.298, 1.804, 11.663], [0.292, 10.218, 0.928], [6.44, 8.347, 2.628], [3.21, 4.205, 8.359], [0.759, 0.043, 8.29], [4.52, 9.405, 0.66], [4.917, 3.185, 9.443], [5.343, 11.994, 6.399], [12.155, 7.017, 1.719], [8.555, 6.22, 3.196], [11.16, 10.061, 7.611], [0.428, 1.449, 2.578], [9.403, 9.585, 5.297], [9.203, 1.307, 6.238], [6.486, 1.693, 8.566], [1.251, 3.677, 7.295], [10.056, 7.377, 4.656], [10.135, 5.499, 6.044], [12.091, 10.35, 4.588], [6.618, 1.511, 3.142], [1.922, 6.967, 0.706], [5.81, 5.347, 9.861], [11.027, 5.019, 2.374], [3.954, 6.428, 8.694], [4.94, 7.524, 6.787], [4.558, 6.307, 1.76], [2.429, 10.142, 7.316], [1.614, 1.455, 11.037], [5.915, 10.879, 8.887], [8.56, 3.471, 1.523], [6.936, 6.44, 7.709], [4.619, 0.653, 2.017], [2.294, 9.125, 1.643], [4.823, 10.732, 2.528], [2.711, 1.817, 2.845], [7.817, 4.989, 5.91], [4.662, 9.847, 7.252], [1.413, 4.784, 5.236], [11.858, 11.629, 2.562], [9.345, 12.285, 3.547], [11.593, 3.095, 1.234], [9.914, 0.813, 0.755], [3.769, 2.438, 11.336], [12.194, 8.036, 3.886], [1.19, 8.148, 7.492], [2.757, 0.942, 5.124], [1.658, 11.697, 12.185], [5.036, 10.936, 11.091], [7.297, 2.693, 6.492], [7.225, 11.137, 3.913], [1.757, 6.826, 9.312], [1.323, 8.142, 11.138], [3.242, 9.568, 3.769], [11.541, 4.265, 4.567], [11.613, 1.891, 4.642], [2.816, 4.056, 0.673], [6.314, 4.361, 3.201], [0.866, 1.538, 6.444], [3.435, 4.468, 3.786], [1.124, 4.559, 9.55]]}}, "run_times": ["melt and quenches on learned NEPs in LAMMPS, and an anneal on PET-MAD-S 1.6, 6 runs (103 to 110 atoms): 3,608 to 4,240 s each on 4 vCPUs (AMD EPYC).", "r²SCAN+rVV10 relaxation in VASP, 6 runs (103 to 110 atoms): 447 to 1,241 s each on 16 vCPUs (AMD EPYC).", "r²SCAN response to a field in VASP, 3 runs (103 to 110 atoms): 983 to 1,303 s each on 16 vCPUs (AMD EPYC, Intel Xeon).", "r²SCAN response to a field in VASP (again, by damped steps, as the Born charges had missed their sum rule), 3 runs (103 to 110 atoms): 4,508 to 7,379 s each on 16 vCPUs (AMD EPYC, Intel Xeon).", "r²SCAN+rVV10 force constants in VASP, 3 runs (103 to 110 atoms): 589 to 1,081 s each on 16 vCPUs (AMD EPYC, Intel Xeon).", "r²SCAN+rVV10 elastic constants in VASP, 6 runs (103 to 110 atoms): 789 to 1,378 s each on 16 vCPUs (AMD EPYC, Intel Xeon).", "HSE06 levels in VASP, 4 runs (103 to 110 atoms): 102 to 124 s each on 16 vCPUs (AMD EPYC, Intel Xeon).", "r²SCAN optical spectrum in VASP, 4 runs (103 to 110 atoms): 345 to 1,016 s each on 16 vCPUs (AMD EPYC, Intel Xeon).", "r²SCAN response to a field in VASP, with no result: 96 s on 16 vCPUs (AMD EPYC)."]}